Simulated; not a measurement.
{"formula": "NiTi3V2(PO4)6", "space_group": "R3", "property": "band gap and magnetic moments under pressure", "method": {"name": "r²SCAN+U (U = 2.4 eV on Ni, 1.4 eV on Ti and 1 eV on V), from cells of slightly less and more volume with the shape and atoms relaxed, at 0 K", "program": "dft", "known_error": "In our tests of r²SCAN on nine mostly stiff crystals without moments, the gap's dE/d ln V was on average 1.0 eV from the measured one and its dE/dP 7 meV per GPa, though a soft crystal's error per GPa can be many times that, and those tests say nothing of a magnet's slopes."}, "notes": ["The remaining notes are on the crystal's structure and ground state.", "In our tests on oxides, the gap in r²SCAN with a U missed measured ones by 0.5 eV on average, and was about as often too wide as too narrow.", "r²SCAN+U can choose the wrong magnetic order, or give one to a crystal that really has none."], "caution": "Some of these results are doubtful; see the notes after them.", "structure": {"cell": {"a": 8.565, "c": 20.625}, "sites": [["Ni", "3a", 0, 0, -0.0009], ["Ti", "3a", 0, 0, 0.2132], ["Ti", "3a", 0, 0, 0.5037], ["Ti", "3a", 0, 0, 0.7162], ["V", "3a", 0, 0, 0.36], ["V", "3a", 0, 0, 0.8589], ["P", "9b", 0.0405, 0.3741, 0.7728], ["P", "9b", 0.0399, 0.6681, 0.2755], ["O", "9b", 0.0018, 0.8097, 0.6698], ["O", "9b", 0.0044, 0.1906, 0.1674], ["O", "9b", 0.0036, 0.2043, 0.0449], ["O", "9b", 0.0184, 0.8365, 0.2824], ["O", "9b", 0.0224, 0.1851, 0.7823], ["O", "9b", 0.159, 0.6908, 0.2166], ["O", "9b", 0.1635, 0.4888, 0.1049], ["O", "9b", 0.1664, 0.6924, 0.5976]], "relaxed_in": "r²SCAN+U (U = 2.4 eV on Ni, 1.4 eV on Ti and 1 eV on V)", "starting_structure": "a calculated one from the Alexandria database"}, "values": {"gap_slope_with_pressure_meV_per_GPa": null, "gap_slope_with_log_volume_eV": null, "least_direct_gap_slope_with_log_volume_eV": null, "log_moment_slope_with_log_volume": -0.01, "hydrostatic_bulk_modulus_GPa": 136}, "ground_state": {"method": "r²SCAN+U", "program": "dft", "energy_above_hull_meV_per_atom": 28, "band_gap_eV": 0.89, "magnetic_order": "ferromagnetic", "kind_of_order_is_decided_in_this_method": false}, "notes_on_the_results": {"notes": ["With 2% less and more volume (steps of 0.02 in ln V), and the shape and atoms relaxed, in the same magnetic order, the pressure changes by +2.82 and −2.64 GPa, which is a bulk modulus of 136 GPa. Each 1% of volume changes a by 0.28% and c by 0.44%.", "The r²SCAN+U gap changes by −13 meV when squeezed and by +30 meV when stretched. Those make no single slope. The squeezed side alone gives a dE/d ln V of 0.67 eV and the stretched side 1.49, and neither counts as a result.", "The least direct gap changes by −14 meV when squeezed and by +30 meV when stretched. Those make no single slope. The squeezed side alone gives a dE/d ln V of 0.68 eV and the stretched side 1.48, and neither counts as a result.", "The integral of the spin density's size, which is 0.23 μB per atom, changes by +0.01% when squeezed and by −0.01% when stretched, so d ln m/d ln V is −0.01. The net moment doesn't change.", "The remaining notes are on the crystal's structure and ground state.", "The lowest calculated mixture of competing phases rests on the fitted energy of Ni, with which that metal's compounds are usually off by 0.1 eV for each of its atoms, and seldom by over 0.3. Alloys and other metal-rich compounds of Ni are left out in r²SCAN+U, and one of them might lower the mixture.", "The magnetic order is undecided, since the lowest states are too close to rank with confidence."]}, "run_times": {"this_property": ["r²SCAN+U relaxation in a fixed cell, 5 runs (36 atoms, 98 k-points, spin-polarised): from 63 s (2 steps) to 2.6 min (6 steps) on 16 vCPUs (AMD EPYC), summing to 8.7 min.", "r²SCAN+U single point with band energies, 3 runs (36 atoms, 98 k-points, bands at 32 k-points, spin-polarised): 41 to 62 s each on 16 vCPUs (AMD EPYC), summing to 2.6 min.", "Together these used 3.0 vCPU-hours."]}}